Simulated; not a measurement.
{"formula": "CaLa2In2", "space_group": "P4/mbm", "property": "Bader charges", "method": {"name": "r²SCAN, with Bader's analysis of the density", "program": "our DFT code", "known_error": "In our tests on over 100 crystals, our DFT code's and VASP's mean charges of an element differed by 0.01 e in the median, and by about 0.3 e at most, in perchlorates, where our DFT code's match a calculation with all the electrons."}, "notes": ["A Bader charge is not an oxidation state: in a salt it's usually smaller, and in an alloy it also counts how the atoms share the space.", "Our own script averages the atoms' charges, and gives any maximum of the density on a bond between two like atoms of a non-metal or metalloid to those atoms.", "Electrons between the atoms, as in an electride, count as an atom's unless the density has a maximum there.", "The remaining notes are on the crystal's structure and ground state.", "r²SCAN can give a metal moments that are too large, or that the real one lacks, and can choose the wrong order."], "values": {"mean_charges_e": {"Ca": 1.16, "La": 1.2, "In": -1.74}, "mean_basin_volumes_Å3": {"Ca": 20.1, "La": 29.8, "In": 43.8}, "electrons_outside_the_atoms_per_formula_unit": 0.1}, "structure": {"cell": {"a": 8.631, "c": 4.538}, "sites": [["Ca", "2a", 0, 0, 0], ["La", "4h", 0.1727, 0.6727, 0.5], ["In", "4g", 0.3768, 0.8768, 0]], "relaxed_in": "r²SCAN", "starting_structure": "a calculated one from the Alexandria database"}, "ground_state": {"method": "r²SCAN", "program": "our DFT code", "energy_above_hull_meV_per_atom": 49, "magnetic_order": "ferromagnetic", "kind_of_order_is_decided_in_this_method": false}, "notes_on_the_results": {"notes": ["The density has maxima away from the nuclei, whose 0.10 electrons per formula unit belong to no atom."]}, "run_times": {"this_property": ["Our DFT code, r²SCAN single point with Bader charges (10 atoms, 252 k-points, spin-polarised): 44 s on 16 vCPUs (AMD EPYC)."]}}